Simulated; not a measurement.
{"subject": "A step of wet etching: the Ga–Sb bond of GaCl₂(H₂O)–SbH₂, attacked in water by water, with 3 further water molecules", "context": "The cluster is a free molecule that stands for one site of GaSb, with no lattice to hold it. A metal starts with at most four neighbours here, fewer than it has in many solids, and so may react far more easily than its film. Its levels include its uptake of water, which is taken to be fast, so they aren't like for like with a nonmetal's. It can take up only the case's own few waters, which it shares with any second metal, so it may still have too few. The etchant is met in rinses and every aqueous bath. Clusters and etchants are crossed systematically, so this needn't be a workable etch, and one step's rate isn't a film's etch rate.", "cluster_smiles": "[OH2]->[Ga:1]([Cl])([Cl])[SbH2:2]", "etchant_smiles": "[OH2:3]", "numbered_atoms": "1 is the centre, 2 leaves it, and 3 or an atom like it attacks. Protons on N, O, S and halogens are free to move, so the names are of the starting forms.", "total_charge": 0, "method": {"search": "A learned potential (OrbMol-v2), with a correction for the solvent that we fitted to DFT, searched at random for the complexes, intermediates and saddles, with protons passing directly or by way of the other molecules. It kept only paths on which the named etchant breaks the named bond, though a water may bind the centre too, and which leave the cluster's other bonds whole. So an attack by another of the molecules, on another bond or on a capping group may be faster. Most of that search ran on a quicker network that we taught to copy the potential, which then refined the lowest. A second search tried more of the waters on each metal, and other ways of sharing them and their protons, at the minima and saddles of the likelier paths, and a third did so again at those that then seemed to decide the barrier. DFT converged those that seemed clearly lower, and ωB97M-V chose among them. B3LYP-D4 binds each of a metal's ligands about 10 kJ/mol more weakly than ωB97M-V. That, and its liking for H₃O⁺, were then allowed for in choosing those forms, the paths and the side wells. All structures are closed shells, so no path by way of radicals, or of the solid's own electrons and holes, was searched.", "structures_and_vibrations": "B3LYP-D4 in PySCF, in a C-PCM continuum of water with SMD's radii (but at least 2 Å for metals), then converged the lowest candidates, followed each saddle downhill to both its ends by relaxations in short steps, and gave the vibrations, by differences of its forces. Its basis is def2-SVP on H to F, and def2-TZVP on heavier atoms without the main groups' f functions, with diffuse functions on N, chalcogens and halogens. Every structure, vibration and energy here is from DFT or beyond. ", "energies": "Final energies are single points by PySCF, in the def2-TZVPD basis with density fitting, in SMD's continuum of water at 25 °C, with SMD18's radii for Br and I and at least 2 Å for each metal. Elements past Kr have def2's scalar-relativistic core potentials, and there is no other relativity, no spin–orbit coupling and no counterpoise correction. The second continuum is C-PCM, with 1.2 times the van der Waals radii (1.32 Å for H, and at least 2.4 Å for metals) and no surface tensions. The values in a vacuum are on the same structures. There most ions with two or more negative charges don't bind their last electrons, which only the basis holds in. CCSD(T) is a composite estimate of its basis limit in a vacuum, with ωB97M-V's solvation energy added: Hartree–Fock in quadruple zeta, MP2's correlation extrapolated from triple and quadruple zeta (both by PySCF), and Psi4's DLPNO-CCSD(T) less its local MP2 in triple zeta, with its normal cut-offs, but for a tight one on pairs and looser ones on triples. The bases are jun-cc-pV(n+d)Z for H, B to F and Al to Cl, cc-pwCVnZ for the d block, and aug-cc-pwCVnZ less its highest diffuse shell for the heavier p block, with core potentials from Cu on. The d block's outer cores and the heavier p block's d shells are correlated, and other cores are frozen. On 14 small reactions of ours, the local approximation was 0.014 eV (0.6% of their mean size) from canonical CCSD(T) on average, and at most 0.04 eV (3%), and bound every complex a little too weakly.", "charges_and_bond_orders": "Charges, Wiberg's bond orders (both in intrinsic atomic orbitals) and frontier levels are ωB97M-V's in SMD. Atoms are numbered by their lines in that point's own structure, and angles are in degrees.", "free_energies": "A free energy adds to each method's energy the zero-point and thermal terms of a rigid rotor and harmonic oscillator, with Grimme's free-rotor entropy for soft modes, at 1 mol/L. Each state is the lowest arrangement that was found for it, with no symmetry number or entropy of conformers, so values are for one bond. Changes of conformer and of hydrogen bonds, the moves of protons away from an intermediate's centre or within the reactants' and products' complexes, and a metal's uptake of water are all taken to be fast.", "barriers_and_rates": "The barrier is the largest rise in free energy along the path, from the separate reactants, their complex, or any intermediate that is reached before that rise's top. B3LYP-D4, with estimated thermal terms, judges which minima off the path are so reached. But where such a minimum seemed deep enough to raise the barrier, and its way in lay within about 30 kJ/mol of that top, ωB97M-V at 25 °C settles it for all methods. Every method's barrier is along the path that is lowest by ωB97M-V, which needn't be its own lowest. Rates are Eyring's, with no tunnelling or recrossing. The continuum is that of pure water at 25 °C at every temperature, which is a rough stand-in for a hot or concentrated bath, and its own entropy is counted in the energy. Bringing molecules together costs a gas's entropy here, so a barrier from the separate reactants probably grows too fast with temperature, by roughly 15 kJ/mol in 100 K, and these rates give no reliable activation energy."}, "known_errors": "These calculations missed their check against measurements, in every method. On 31 measured rates of molecules in water, ωB97M-V's barriers are 13 kJ/mol (17%) off on average, which is over a hundredfold in rate. It orders 49 of 53 clearly different pairs of molecules' rates rightly, but its differences are about as far off as the measured ones are large. Against 19 etch rates of Si, Ge and their compounds, each taken as one site's barrier, it's 27 kJ/mol (30%) off, and orders only 16 of 21 clear pairs rightly, so it doesn't predict selectivities. Its 22 activation energies are 30 kJ/mol (51%) too low on average. No molecule tested an oxidation, fluoride's attack on Si, or any bond of Si or Ge but Si–O, and nothing tested HfO₂, ZrO₂, a low-k film or any III–V compound but AlN. For metals, ωB97M-V's barriers are 15 kJ/mol (29%) too low on average for eight exchanges on dissolved Al and Ga. Against nine etch rates of metals' oxides they are 44 (54%) too low, and order only 8 of 14 clear pairs rightly. In our own tests, three new searches in place of the one, with an earlier and less thorough way of following them up, moved 102 barriers by 4 kJ/mol (6%) on average, 13 of them by over 10, and by at most 26. Converging and vibrating the structures again in a triple-zeta basis on every atom moved 21 smaller cases' barriers by 1.2 kJ/mol (1.4%) on average, and by at most 4. The forces leave out the grid's response. Adding it, on a finer grid, moved 34 structures' free energies by 0.3 kJ/mol on average (0.4% of a typical barrier), and by at most 3.", "separate_reactants": {"about": "The zero of every level is the cluster alone at 1 mol/L, and the etchant together with its waters at 13.8 mol/L, which is pure water's 55.3 shared among such clusters, each in the continuum. Its metal has taken up no more water there, so the other levels include any that it then binds.", "cluster": {"centre": "Ga2", "centre's_charge": 0.66, "centre's_neighbours": [{"atoms": "Ga2–Sb5", "group": "SbH₂, which leaves", "length_ang": 2.623, "bond_order": 1.0, "charge": 0.21}, {"atoms": "Ga2–O1", "group": "OH₂", "length_ang": 2.065, "bond_order": 0.36, "charge": -0.68, "hydrogen_bonds_accepted": 0, "angle_from_the_leaving_atom": 108}, {"atoms": "Ga2–Cl3", "group": "Cl", "length_ang": 2.251, "bond_order": 0.79, "charge": -0.45, "hydrogen_bonds_accepted": 0, "angle_from_the_leaving_atom": 119}, {"atoms": "Ga2–Cl4", "group": "Cl", "length_ang": 2.245, "bond_order": 0.8, "charge": -0.45, "hydrogen_bonds_accepted": 0, "angle_from_the_leaving_atom": 121}], "highest_filled_eV": -8.748, "lowest_empty_eV": 0.422}, "etchant_with_its_waters": {"molecules": "4 H₂O", "highest_filled_eV": -11.552}}, "mechanism": "hydrolysis, in which the metal's uptake of water isn't counted as a step of its own", "lowest_path_found": [{"point": "the reactants' complex", "molecules": "GaSbH₄OCl₂ + 4 H₂O", "free_energy_at_25_C_kJ_per_mol": {"ωB97M-V": -2.8, "PBE0-D3(BJ)": -10.1, "r²SCAN-D4": -10.0, "LC-ωPBE-D3(BJ)": -5.7, "ωB97M-V in C-PCM": -7.4}, "energy_without_thermal_terms_by_ωB97M-V_kJ_per_mol": -52.4, "centre": "Ga2", "centre's_charge": 0.66, "centre's_neighbours": [{"atoms": "Ga2–Sb5", "group": "SbH₂, which leaves", "length_ang": 2.626, "bond_order": 1.0, "charge": 0.2}, {"atoms": "Ga2–O1", "group": "OH₂", "length_ang": 1.972, "bond_order": 0.45, "charge": -0.72, "hydrogen_bonds_accepted": 0, "angle_from_the_leaving_atom": 113}, {"atoms": "Ga2–Cl3", "group": "Cl", "length_ang": 2.287, "bond_order": 0.73, "charge": -0.45, "hydrogen_bonds_accepted": 1, "angle_from_the_leaving_atom": 116}, {"atoms": "Ga2–Cl4", "group": "Cl", "length_ang": 2.251, "bond_order": 0.79, "charge": -0.45, "hydrogen_bonds_accepted": 0, "angle_from_the_leaving_atom": 119}]}, {"point": "saddle 1", "what": "Between the two ends of its descents, H19 moves from O8 to Sb5.", "unstable_mode_per_cm": "642i", "that_mode_mostly_changes": ["O8–H19", "Sb5–H19"], "free_energy_at_25_C_kJ_per_mol": {"ωB97M-V": 93.3, "PBE0-D3(BJ)": 78.9, "r²SCAN-D4": 76.1, "LC-ωPBE-D3(BJ)": 72.3, "ωB97M-V in C-PCM": 101.3}, "energy_without_thermal_terms_by_ωB97M-V_kJ_per_mol": 54.6, "centre": "Ga2", "centre's_charge": 0.74, "centre's_neighbours": [{"atoms": "Ga2–Sb5", "group": "SbH₃, which leaves", "length_ang": 2.623, "bond_order": 0.85, "charge": 0.51}, {"atoms": "Ga2–O1", "group": "OH", "length_ang": 1.877, "bond_order": 0.59, "charge": -0.85, "hydrogen_bonds_accepted": 2, "angle_from_the_leaving_atom": 103}, {"atoms": "Ga2–Cl3", "group": "Cl", "length_ang": 2.24, "bond_order": 0.8, "charge": -0.44, "hydrogen_bonds_accepted": 0, "angle_from_the_leaving_atom": 113}, {"atoms": "Ga2–Cl4", "group": "Cl", "length_ang": 2.24, "bond_order": 0.8, "charge": -0.44, "hydrogen_bonds_accepted": 0, "angle_from_the_leaving_atom": 115}], "other_changing_bonds": [{"atoms": "Sb5–H19", "length_ang": 1.805, "bond_order": 0.74}, {"atoms": "O8–H19", "length_ang": 1.49, "bond_order": 0.21}]}, {"point": "intermediate 1", "what": "an intermediate with the bond whole, and no new group other than water on the metal", "molecules": "GaSbH₄OCl₂ + 4 H₂O", "free_energy_at_25_C_kJ_per_mol": {"ωB97M-V": 58.3, "PBE0-D3(BJ)": 58.6, "r²SCAN-D4": 57.8, "LC-ωPBE-D3(BJ)": 38.6, "ωB97M-V in C-PCM": 82.8}, "energy_without_thermal_terms_by_ωB97M-V_kJ_per_mol": 17.4, "centre": "Ga2", "centre's_charge": 0.79, "centre's_neighbours": [{"atoms": "Ga2–Sb5", "group": "SbH₃, which leaves", "length_ang": 2.653, "bond_order": 0.79, "charge": 0.73}, {"atoms": "Ga2–O1", "group": "OH", "length_ang": 1.855, "bond_order": 0.63, "charge": -0.85, "hydrogen_bonds_accepted": 2, "angle_from_the_leaving_atom": 104}, {"atoms": "Ga2–Cl3", "group": "Cl", "length_ang": 2.233, "bond_order": 0.79, "charge": -0.42, "hydrogen_bonds_accepted": 1, "angle_from_the_leaving_atom": 110}, {"atoms": "Ga2–Cl4", "group": "Cl", "length_ang": 2.219, "bond_order": 0.83, "charge": -0.42, "hydrogen_bonds_accepted": 0, "angle_from_the_leaving_atom": 111}]}, {"point": "held point 1", "what": "No lower saddle was found for this part, in which Ga2–Sb5 breaks. In its place this is the structure relaxed with Ga2–O7 held apart, from which DFT falls to this part's other end when it's let go. But that descent doesn't close the held bond, and stops with those atoms still 3.38 Å apart.", "force_left_on_that_bond_eV_per_ang": 0.14, "free_energy_at_25_C_kJ_per_mol": {"ωB97M-V": 59.8, "PBE0-D3(BJ)": 75.0, "r²SCAN-D4": 58.5, "LC-ωPBE-D3(BJ)": 56.4, "ωB97M-V in C-PCM": 55.9}, "energy_without_thermal_terms_by_ωB97M-V_kJ_per_mol": 27.0, "centre": "Ga2", "centre's_charge": 0.92, "centre's_neighbours": [{"atoms": "Ga2–Sb5", "group": "SbH₃, which leaves", "length_ang": 3.068, "bond_order": 0.39, "charge": 0.51}, {"atoms": "Ga2–O1", "group": "OH", "length_ang": 1.909, "bond_order": 0.56, "charge": -0.86, "hydrogen_bonds_accepted": 2, "angle_from_the_leaving_atom": 88}, {"atoms": "Ga2–Cl3", "group": "Cl", "length_ang": 2.3, "bond_order": 0.71, "charge": -0.48, "hydrogen_bonds_accepted": 0, "angle_from_the_leaving_atom": 89}, {"atoms": "Ga2–Cl4", "group": "Cl", "length_ang": 2.321, "bond_order": 0.69, "charge": -0.5, "hydrogen_bonds_accepted": 0, "angle_from_the_leaving_atom": 89}, {"atoms": "Ga2–O6", "group": "OH₂", "length_ang": 2.077, "bond_order": 0.33, "charge": -0.67, "hydrogen_bonds_accepted": 0, "angle_from_the_leaving_atom": 173}, {"atoms": "Ga2–O7", "group": "OH₂", "length_ang": 4.475, "bond_order": 0, "charge": -0.85, "hydrogen_bonds_accepted": 0, "angle_from_the_leaving_atom": 109}, {"atoms": "Ga2–O8", "group": "OH₂", "length_ang": 2.109, "bond_order": 0.33, "charge": -0.7, "hydrogen_bonds_accepted": 0, "angle_from_the_leaving_atom": 85}], "other_imaginary_modes_counted_as_real_per_cm": ["52i"]}, {"point": "the products' complex", "molecules": "GaH₃O₂Cl₂ + SbH₃ + 3 H₂O", "free_energy_at_25_C_kJ_per_mol": {"ωB97M-V": 11.9, "PBE0-D3(BJ)": 16.2, "r²SCAN-D4": 6.3, "LC-ωPBE-D3(BJ)": 2.4, "ωB97M-V in C-PCM": 16.3}, "energy_without_thermal_terms_by_ωB97M-V_kJ_per_mol": -22.1, "centre": "Ga2", "centre's_charge": 1.06, "centre's_neighbours": [{"atoms": "Ga2–Sb5", "group": "SbH₃, which leaves", "length_ang": 4.156, "bond_order": 0, "charge": 0.35}, {"atoms": "Ga2–O1", "group": "OH₂", "length_ang": 1.921, "bond_order": 0.47, "charge": -0.72, "hydrogen_bonds_accepted": 0}, {"atoms": "Ga2–Cl3", "group": "Cl", "length_ang": 2.205, "bond_order": 0.83, "charge": -0.42, "hydrogen_bonds_accepted": 0}, {"atoms": "Ga2–Cl4", "group": "Cl", "length_ang": 2.205, "bond_order": 0.83, "charge": -0.42, "hydrogen_bonds_accepted": 0}, {"atoms": "Ga2–O6", "group": "OH", "length_ang": 1.839, "bond_order": 0.66, "charge": -0.88, "hydrogen_bonds_accepted": 1}]}], "barrier": {"at_25_C_kJ_per_mol": {"ωB97M-V": 96.2, "PBE0-D3(BJ)": 88.9, "r²SCAN-D4": 86.2, "LC-ωPBE-D3(BJ)": 78.0, "ωB97M-V in C-PCM": 108.6}, "range_over_the_methods_kJ_per_mol": 30.6, "that_range_as_percent_of_ωB97M-V's_barrier": 32, "by_ωB97M-V_it_runs": "from the reactants' complex to saddle 1", "its_parts_by_ωB97M-V_kJ_per_mol": {"energy_in_a_vacuum": 122.4, "the_continuum": -15.5, "zero_point_energy": -13.7, "thermal_enthalpy": -2.5, "minus_T_times_entropy": 5.5}, "the_same_rise_by_the_structures'_B3LYP-D4_kJ_per_mol": 88.7}, "rates": [{"celsius": 25, "barrier_by_ωB97M-V_kJ_per_mol": 96.2, "log10_of_the_rate_per_second_in_pure_water": {"ωB97M-V": -4.1, "PBE0-D3(BJ)": -2.8, "r²SCAN-D4": -2.3, "LC-ωPBE-D3(BJ)": -0.9, "ωB97M-V in C-PCM": -6.2}}, {"celsius": 80, "barrier_by_ωB97M-V_kJ_per_mol": 102.8, "log10_of_the_rate_per_second_in_pure_water": {"ωB97M-V": -2.3, "PBE0-D3(BJ)": -0.4, "r²SCAN-D4": 0.0, "LC-ωPBE-D3(BJ)": 0.8, "ωB97M-V in C-PCM": -3.5}}, {"celsius": 160, "barrier_by_ωB97M-V_kJ_per_mol": 116.7, "log10_of_the_rate_per_second_in_pure_water": {"ωB97M-V": -1.1, "PBE0-D3(BJ)": 0.6, "r²SCAN-D4": 1.0, "LC-ωPBE-D3(BJ)": 1.4, "ωB97M-V in C-PCM": -2.1}}], "net_reaction": {"about": "That bond's reaction with the neutral reagent, between separate molecules in the continuum with no explicit water, each at 1 mol/L but for water, which is pure. Against eight measured equilibria, ωB97M-V's net reactions are 28 kJ/mol (109%) too favourable for the four in which HF replaces a borate's OH, and 6 (47%) off on average for the rest.", "smiles": "O + [OH2]->[Ga]([Cl])([Cl])[SbH2] >> [OH][Ga](<-[OH2])([Cl])[Cl] + [SbH3]", "free_energy_at_25_C_kJ_per_mol": {"ωB97M-V": 8.7, "PBE0-D3(BJ)": 20.4, "r²SCAN-D4": 7.2, "LC-ωPBE-D3(BJ)": 6.6, "CCSD(T)": 10.6, "ωB97M-V in C-PCM": 7.5}, "energy_without_thermal_terms_by_ωB97M-V_kJ_per_mol": 30.2}, "starts_in_the_search": 9764, "series": ["GaCl₂(H₂O) bound to an element of group V, in which what changes is the group that leaves", "GaCl₂(H₂O)–SbH₂ with each etchant"], "structures_ang": {"the separate cluster": ["O -0.342 0.599 1.341", "Ga -0.370 -0.819 -0.159", "Cl 0.572 -2.568 0.899", "Cl -2.586 -1.185 -0.148", "Sb 0.808 0.188 -2.275", "H 0.518 1.045 1.445", "H -0.618 0.324 2.235", "H -0.066 1.654 -2.063", "H 2.084 0.763 -1.275"], "the reactants' complex": ["O 0.381 1.465 0.145", "Ga -1.436 1.719 -0.578", "Cl -2.555 -0.083 0.277", "Cl -2.102 3.457 0.688", "Sb -1.476 1.941 -3.194", "O -0.161 -2.195 -0.283", "O 1.589 -0.356 -1.321", "O 0.840 -2.015 2.297", "O 0.562 0.669 2.620", "H 0.657 -0.318 2.556", "H 0.901 0.795 -0.402", "H -0.578 0.480 -3.339", "H -0.025 2.864 -3.145", "H -0.989 -1.678 -0.217", "H -0.410 -3.042 -0.683", "H 1.007 -1.112 -1.067", "H 1.327 -0.136 -2.230", "H 0.528 -2.169 1.375", "H 1.774 -2.274 2.294", "H -0.273 0.815 3.092", "H 0.438 1.173 1.116"], "saddle 1": ["O -0.750 1.758 0.210", "Ga 1.063 2.193 -0.005", "Cl 1.257 3.632 -1.711", "Cl 1.775 3.222 1.853", "Sb 2.183 -0.133 -0.467", "O -0.956 -2.670 1.167", "O -0.871 -0.136 2.161", "O -0.245 -2.122 -1.383", "O -1.684 0.156 -1.778", "H -1.354 0.779 -1.078", "H -1.310 2.527 0.400", "H 3.021 -0.615 0.914", "H 3.460 0.073 -1.549", "H -0.945 -1.753 1.548", "H -1.864 -2.986 1.291", "H -0.849 0.564 1.457", "H -0.067 0.012 2.680", "H -0.548 -2.400 -0.476", "H 0.988 -1.369 -1.016", "H -1.496 0.598 -2.619", "H -0.807 -1.329 -1.597"], "intermediate 1": ["O -1.454 1.107 -0.325", "Ga 0.078 1.958 -0.932", "Cl 0.232 1.850 -3.157", "Cl 0.126 4.087 -0.307", "Sb 2.070 0.602 0.177", "O -0.642 -2.266 1.818", "O -1.045 0.406 2.285", "O -1.216 -1.597 -0.850", "O 1.033 -1.432 -2.441", "H 0.237 -1.519 -1.860", "H -2.271 1.572 -0.566", "H 2.735 1.348 1.529", "H 3.404 0.362 -0.812", "H -0.765 -1.319 2.077", "H 0.305 -2.435 1.938", "H -1.822 0.615 2.825", "H -1.271 0.714 1.371", "H -1.380 -0.635 -0.705", "H 1.698 -0.934 0.730", "H 0.936 -0.555 -2.843", "H -0.988 -1.931 0.047"], "held point 1": ["O 1.036 -0.057 0.316", "Ga -0.206 -0.980 -0.801", "Cl -2.010 -1.883 -1.906", "Cl 1.388 -1.582 -2.377", "Sb -0.668 1.646 -2.320", "O -0.057 -2.666 0.403", "O 2.064 -0.117 2.958", "O -1.622 -0.238 0.574", "O -0.365 2.002 1.294", "H 0.346 1.391 0.965", "H 1.858 0.079 -0.179", "H 0.474 2.913 -2.267", "H -0.834 1.663 -4.018", "H -2.513 -0.147 0.198", "H 0.794 -2.729 0.870", "H 1.681 -0.165 2.051", "H 2.411 -1.006 3.122", "H -0.202 2.100 2.244", "H -2.019 2.644 -2.024", "H -1.357 0.658 0.924", "H -0.197 -3.527 -0.028"], "the products' complex": ["O 1.079 0.073 0.876", "Ga -0.252 1.292 1.535", "Cl -1.290 0.209 3.151", "Cl 0.882 3.035 2.269", "Sb -1.961 -1.644 -0.859", "O -1.347 1.871 0.176", "O 1.689 0.384 -1.605", "O 0.965 -2.465 1.494", "O 0.045 2.472 -2.060", "H 1.340 0.167 -0.109", "H 1.005 -0.907 1.113", "H -0.443 -2.183 -1.448", "H -1.894 -2.739 0.465", "H -1.902 1.140 -0.148", "H 0.457 3.343 -1.953", "H 2.618 0.639 -1.714", "H -2.804 -2.791 -1.823", "H 1.049 -2.593 2.453", "H 0.088 -2.821 1.271", "H 1.159 1.190 -1.853", "H -0.484 2.330 -1.230"]}, "run_times": ["search by a learned potential (OrbMol-v2) plus a model of solvation, 5 runs (12 to 21 atoms): 147 to 1,246 s each on 16 vCPUs (AMD EPYC).", "convergence of saddles, with the descents to their ends, by B3LYP-D4 in C-PCM water, in PySCF, 3 runs (21 atoms): 423 to 1,323 s each on 8 vCPUs (AMD EPYC).", "relaxation of the lowest candidates by B3LYP-D4 in C-PCM water, in PySCF, 4 runs (21 atoms): 334 to 477 s each on 8 vCPUs (AMD EPYC, Intel Xeon).", "vibrations by B3LYP-D4 in C-PCM water, in PySCF, 6 runs (21 atoms): 545 to 957 s each on 16 vCPUs (AMD EPYC, Intel Xeon).", "def2-TZVPD single points in PySCF, in four functionals in SMD water, and in ωB97M-V also in C-PCM and a vacuum, 11 runs (3 to 21 atoms): 18 to 843 s each on 4 vCPUs (AMD EPYC, Intel Xeon).", "search by a learned potential (OrbMol-v2) plus a model of solvation, 4 runs (3 to 9 atoms): 10 to 188 s each on 4 vCPUs (AMD EPYC).", "relaxation of the lowest candidates by B3LYP-D4 in C-PCM water, in PySCF, 5 runs (3 to 12 atoms): 12 to 200 s each on 4 vCPUs (AMD EPYC).", "vibrations by B3LYP-D4 in C-PCM water, in PySCF, 5 runs (3 to 12 atoms): 7 to 282 s each on 4 vCPUs (AMD EPYC, Intel Xeon)."]}